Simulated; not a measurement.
{"formula": "Ce2Re2Si2C", "space_group": "C2/m", "property": "plasma frequency and Fermi velocity", "method": {"name": "r²SCAN", "program": "The DFT code and BoltzTraP2 26.3.1", "known_error": "In our tests on 28 metals, its plasma frequencies missed the measured ones by 13% in the median and were mostly too high, most of all in the magnets Fe and FeSn, at 1.7 and 2.6 times the measured."}, "notes": ["BoltzTraP2 interpolated the bands from 1865 irreducible k-points. The sums over the Fermi surface are at 300 K, without spin–orbit coupling. The plasma frequency is Drude's, unscreened. All electrons are taken to have one mean free path λ, which isn't calculated. Correlations that make electrons heavier are left out.", "These are the figures of the magnetic order that is given, and can change much with that order.", "Where Ce's 4f states lie at the Fermi level, their correlation can make the real velocity and plasma frequency far lower.", "The remaining notes are on the crystal's structure and ground state.", "r²SCAN leaves the 4f electron of trivalent Ce at the Fermi level, which can make an insulator a metal. A partly filled 4f shell has several states in r²SCAN, and a calculation can end in one that is up to 0.1 eV per atom above the lowest.", "r²SCAN can give a metal moments that are too large, or that the real one lacks, and can choose the wrong order."], "caution": "The crystal's structure or ground state is in some doubt; see the notes after the results.", "structure": {"cell": {"a": 11.119, "b": 4.128, "c": 7.14, "beta": 128.87}, "sites": [["Ce", "4i", 0.4301, 0, 0.7], ["Re", "4i", 0.2052, 0, 0.0913], ["Si", "4i", 0.1508, 0, 0.7025], ["C", "2a", 0, 0, 0]], "relaxed_in": "r²SCAN", "starting_structure": "a calculated one from the Materials Project"}, "values": {"plasma_frequency_eV": 2.12, "rms_fermi_velocity_1e5_m_per_s": 2.15, "resistivity_times_mean_free_path_1e-16_ohm_m2": 29.1, "lowest_plasma_frequency_eV": 1.26, "highest_plasma_frequency_eV": 2.85, "resistivity_times_mean_free_path_along_best_axis_1e-16_ohm_m2": 19.4, "resistivity_times_mean_free_path_along_worst_axis_1e-16_ohm_m2": 61.3}, "ground_state": {"method": "r²SCAN", "program": "dft", "energy_above_hull_meV_per_atom": 0, "magnetic_order": "antiferromagnetic", "kind_of_order_is_decided_in_this_method": false}, "notes_on_the_results": {"notes": ["The plasma frequency is 2.85 eV along b, 1.95 at 10° from a and 1.26 at 10° from the normal to the ab plane, with a root mean square of 2.12. On their own k-mesh, these sums have 0.68 states per eV and atom at the Fermi level.", "The resistivity times λ is 19.4 × 10⁻¹⁶ Ω m² along b, 28.2 at 15° from a and 61.3 at 15° from the normal to the ab plane, with a harmonic mean of 29.1.", "The remaining notes are on the crystal's structure and ground state.", "The magnetic order is undecided, since the lowest states are too close to rank with confidence."]}, "run_times": {"this_property": ["r²SCAN single point with band energies, 9 runs (14 atoms, 384 k-points, spin-polarised): from 58 s (bands at 320 k-points) to 2.3 min (bands at 621 k-points) on 16 vCPUs (Intel Xeon), summing to 12 min.", "BoltzTraP2, band interpolation and Boltzmann transport, 4 runs (14 atoms, 20 bands): from 3 s (96 irreducible k-points) to 27 s (1,865 irreducible k-points) on 4 vCPUs (AMD EPYC), summing to 39 s.", "Together these used 3.3 vCPU-hours."]}}